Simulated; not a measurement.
{"formula": "Cs2Pa3IrO12", "space_group": "C2/m", "property": "magnetic ground state among collinear orders", "method": {"name": "r²SCAN", "program": "The DFT code, and the DFT code for spin–orbit coupling, in r²SCAN's locally collinear form", "known_error": "On insulators without a U in our tests, it told rightly whether a magnet has a net moment or is an antiferromagnet in 124 of 135, missed measured ordered moments by 0.4 μB on average, and gave an order to 9 of 22 that really have none. Its competing phases and elements may have used any of our builds. Put on one zero, their energies agreed within 0.13 meV per atom in nine of ten, but about one magnetic run in fifty ended in another state."}, "notes": ["The moments are spins alone, and a site's is that within a sphere whose radius is about 0.4 of its atom's shortest bond. That holds only a third to three quarters of a 4d or 5d ion's spin.", "A label such as O3 counts that element's sites, in the structure's order.", "The values with spin–orbit coupling rest on a further run, with no atom moved and the spins started along c. All the others leave it out.", "Few compounds of Pa have been made, so a missing competing phase is likelier than usual.", "The magnetic orders were compared without spin–orbit coupling, which is strong on Ir, and can change which is lowest."], "caution": "Some of these results are doubtful; see the notes after them.", "values": {"magnetic_order": "antiferromagnetic", "kind_of_order_is_decided_in_this_method": true, "net_moment_μB_per_formula_unit": 0.0, "site_moments_μB": {"Ir": [0.7, -0.7], "O3": [0.11, -0.11], "O1": [0.13, -0.13]}, "with_spin_orbit": {"sizes_of_spin_moments_μB": {"Ir": 0.6}}, "without_it_on_the_same_k_points": {"sizes_of_spin_moments_μB": {"Ir": 0.71}}, "list_of_orders_from_another_structure_or_filling": [{"order": "parallel spins", "energy_meV_per_magnetic_atom": 0}, {"order": "the ground state's order (spins opposed in 1/6 of the Ir–Ir pairs at 7.81 Å)", "energy_meV_per_magnetic_atom": 10.9}, {"order": "spins opposed in all of the Ir–Ir pairs at 7.81 Å", "energy_meV_per_magnetic_atom": 23}, {"order": "spins opposed in 2/3 of the Ir–Ir pairs at 7.81 Å", "energy_meV_per_magnetic_atom": 28}]}, "structure": {"cell": {"a": 13.43, "b": 8.06, "c": 7.832, "beta": 124.3}, "sites": [["Cs", "4i", 0.3503, 0, 0.0668], ["Pa", "2a", 0, 0, 0], ["Pa", "4f", 0.25, 0.25, 0.5], ["Ir", "2c", 0, 0, 0.5], ["O", "4i", 0.0521, 0, 0.7849], ["O", "4i", 0.3171, 0, 0.573], ["O", "8j", 0.1139, 0.1639, 0.565], ["O", "8j", 0.1338, 0.1902, 0.1826]], "relaxed_in": "r²SCAN", "starting_structure": "a calculated one from the Alexandria database"}, "ground_state": {"method": "r²SCAN", "program": "The DFT code, and the DFT code for spin–orbit coupling, in r²SCAN's locally collinear form", "energy_above_hull_meV_per_atom": 51}, "notes_on_the_results": {"notes": ["By their coarse meshes of k-points, the list's energies can be several meV off.", "The runs in the list of orders had another structure, spin state or filling of the orbitals than the ground state, so their energies don't measure the coupling of its spins.", "The crystal's relaxation began in space group R-3m with 18 atoms in the primitive cell, and didn't keep that symmetry.", "Spins are opposed in 1/6 of the Ir–Ir pairs at 7.83 Å and in half at 7.96 Å. The spins form (001) layers 6.5 Å apart, two up and two down. With its spins parallel, the net moment is 2.00 μB per formula unit, which counts the spin outside the spheres too.", "This is the lowest state found from eight collinear starts. The list's distances and energies, per Ir, are from rougher runs with fewer k-points, on the structure to which parallel spins first relaxed. With the two compared states relaxed and with the full k-points, this state lies 3.7 meV per Ir below parallel spins. The list leaves out further states, from +28 up.", "This order ends lower than in the list, after a relaxation that strains the crystal by up to 1.1% and shifts atoms by up to 0.38 Å.", "Parallel spins gain 23 meV per Ir on leaving the crystal's symmetry, under which the electrons share a degenerate level's orbitals equally. That comes from filling some of those orbitals rather than others, together with the distortion, and mostly from the filling if the atoms hardly move. The comparison of the orders allows for it.", "Without a U, the gap in r²SCAN of a compound with moments on an open d shell can be several times too narrow.", "The two runs' gaps are 0.11 eV with the coupling and 0.15 eV without it. The gap with the coupling is given as it stands, so its difference from the ground state's own gap includes the change of PAW data. The spins' common axis was held where it started, and another may be lower in energy.", "With spin–orbit coupling, Ir's spin density can point many ways within each atom, and r²SCAN has no unique form for that. The run with it takes the locally collinear form, which follows the spin's direction at each point. The gap and Ir's spin can depend strongly on that choice, and on the code. The projected form, which is the DFT code's default and takes only the spin along one axis, tends to give narrower gaps, and the multicollinear form wider ones. None is known to be the most accurate.", "The integral of the spin density's size, whatever its direction, is 1.96 μB per formula unit with the coupling and 2.09 without it."]}}